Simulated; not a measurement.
{"formula": "Y2IrPd", "space_group": "Fm-3m", "property": "Mössbauer parameters", "of": {"nucleus": "193Ir"}, "method": {"name": "r²SCAN", "program": "dft", "known_error": "In our tests its isomer shifts missed 7 measured ones by 0.12 mm/s on average, of a range of 2.5, but none was in an alloy."}, "notes": ["The parameters are for atoms at rest. They are calculated with harder PAW data than usual. Velocities are for the γ ray of 73 keV.", "The isomer shift is against Ir metal, from the density at the nucleus by a straight line that is fitted to the measured shifts of 7 sites. So few sites make the known error itself unsure, and five of them are complex ions, which we calculated in salts of our own choice.", "The values leave out spin–orbit coupling."], "values": {"sites": {"Ir": {"isomer_shift_mm_per_s": 2.03, "quadrupole_splitting_mm_per_s": 0}}}, "structure": {"cell": {"a": 6.902}, "sites": [["Y", "8c", 0.25, 0.25, 0.25], ["Ir", "4a", 0, 0, 0], ["Pd", "4b", 0.5, 0.5, 0.5]], "relaxed_in": "r²SCAN", "starting_structure": "a calculated one from the Materials Project"}, "ground_state": {"method": "r²SCAN", "program": "dft", "energy_above_hull_meV_per_atom": 0, "magnetic_order": "none"}, "notes_on_the_results": {"notes": ["By Löwdin's projections, Ir's d orbitals hold 8.17 electrons. These counts move charge from anions to cations, so they compare only between sites with like neighbours, and to about 0.03 electron."]}, "run_times": {"this_property": ["r²SCAN single point with electric field gradients, 2 runs (4 atoms, 800 eV cutoff): 29 s (17×17×17 k-mesh) and 58 s (23×23×23 k-mesh) on 4 vCPUs (AMD EPYC).", "r²SCAN single point (4 atoms, 14×14×14 k-mesh): 9 s on 4 vCPUs (AMD EPYC).", "Together these used 6.4 vCPU-minutes."]}}